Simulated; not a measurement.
{"formula": "MnCoGe", "space_group": "P3m1", "property": "Raman spectrum", "method": {"name": "harmonic modes at Γ, from force constants by displacements in r²SCAN", "program": "The DFT code, with our own scripts for the modes and their symmetries", "known_error": "In our tests on 8 metals, half of 23 measured Raman lines were met within 2.1%, but three were 13 to 15% off."}, "notes": ["Only a few kinds of bond are examined in naming a mode's motion, so it may also stretch others.", "The lines' areas aren't calculated.", "Scattering by magnons is left out.", "The k-points can move a metal's low modes far: in our tests a denser mesh raised one by half in one metal, and made a large imaginary one real in another.", "The remaining notes are on the crystal's structure and ground state.", "r²SCAN puts the magnetic metals Cr, Fe and Co too low in energy beside many of their compounds, so one that has been made can seem unstable, most of all where that element is among its competing phases.", "r²SCAN can give a metal moments that are too large, or that the real one lacks, and can choose the wrong order.", "r²SCAN's large moments on Mn made several metals' volumes over 5% too large in our tests."], "caution": "Some of these results are doubtful; see the notes after them.", "structure": {"cell": {"a": 4.05, "c": 5.414}, "sites": [["Mn", "1a", 0, 0, 0], ["Mn", "1a", 0, 0, 0.4982], ["Co", "1b", "1/3", "2/3", 0.218], ["Co", "1c", "2/3", "1/3", 0.7158], ["Ge", "1b", "1/3", "2/3", 0.7558], ["Ge", "1c", "2/3", "1/3", 0.2599]], "relaxed_in": "r²SCAN", "starting_structure": "a calculated one from the Materials Project"}, "values": {"lines_allowed_by_symmetry": 10, "strongest_line_cm-1": null, "strongest_line_percent_of_area": null, "strongest_line_efficiency_1e-9_per_cm_per_sr": null, "total_efficiency_1e-9_per_cm_per_sr": null, "lines": [{"frequency_cm-1": 108, "symmetry": "E", "kinetic_energy_and_motion": "Co 56%, Ge 43%"}, {"frequency_cm-1": 144, "symmetry": "A1", "kinetic_energy_and_motion": "Ge 50%, Co 47%"}, {"frequency_cm-1": 152, "symmetry": "A1", "kinetic_energy_and_motion": "Ge 51%, Co 32%, Mn 18%"}, {"frequency_cm-1": 169, "symmetry": "E", "kinetic_energy_and_motion": "Mn 98%"}, {"frequency_cm-1": 178, "symmetry": "A1", "kinetic_energy_and_motion": "Mn 38%, Co 33%, Ge 29%"}, {"frequency_cm-1": 188, "symmetry": "A1", "kinetic_energy_and_motion": "Co 56%, Ge 30%; stretches Co–Ge"}, {"frequency_cm-1": 209, "symmetry": "E", "kinetic_energy_and_motion": "Mn 68%, Co 24%"}, {"frequency_cm-1": 270, "symmetry": "E", "kinetic_energy_and_motion": "Ge 58%, Co 40%; stretches Co–Ge"}, {"frequency_cm-1": 271, "symmetry": "A1", "kinetic_energy_and_motion": "Mn 99%"}, {"frequency_cm-1": 284, "symmetry": "E", "kinetic_energy_and_motion": "Ge 50%, Co 49%; stretches Co–Ge"}], "optical_modes_by_where_symmetry_allows_them": {"Raman and infrared": "5A1 + 5E"}}, "ground_state": {"method": "r²SCAN", "program": "dft", "energy_above_hull_meV_per_atom": 66, "magnetic_order": "antiferromagnetic", "kind_of_order_is_decided_in_this_method": false}, "notes_on_the_results": {"notes": ["In r²SCAN the crystal has no gap, so any laser would be in resonance.", "A separate calculation of its harmonic spectrum, by frozen waves, found no imaginary mode at its own wavevectors.", "The remaining notes are on the crystal's structure and ground state.", "The crystal's structure is within 0.1 Å of space group P6_3mc.", "The crystal's relaxation began in space group P6_3/mmc with 6 atoms in the primitive cell, and didn't keep that symmetry.", "The crystal lies 66 meV per atom above another structure of this formula, one built by analogy with a form of MnRhGe, in space group Ima2.", "Another structure of this formula, one from the Materials Project in space group Pnma, lies 45 meV per atom below the crystal.", "The magnetic order is undecided, since the lowest states are too close to rank with confidence.", "Against the structure on which the magnetic orders were first compared, the lowest one's relaxation strains the crystal by up to 1.4% and shifts atoms by up to 0.14 Å."]}, "run_times": {"this_property": ["r²SCAN finite-difference Γ-point phonons with their ground state (12 atoms, 576 k-points, spin-polarised): 25 min on 16 vCPUs (AMD EPYC)."]}}